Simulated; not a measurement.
{"formula": "FrLiS", "space_group": "P4/nmm", "property": "band gap under pressure", "method": {"name": "r²SCAN+rVV10, from cells of slightly less and more volume with the shape and atoms relaxed, at 0 K", "program": "our DFT code", "known_error": "In our tests of r²SCAN on nine mostly stiff crystals without moments, the gap's dE/d ln V was on average 1.0 eV from the measured one and its dE/dP 7 meV per GPa, though a soft crystal's error per GPa can be many times that."}, "notes": ["The slopes leave out spin–orbit coupling, which can change them.", "The remaining notes are on the crystal's structure and ground state.", "Nearly all the compounds of Fr from which the hull is built are copies of like elements' compounds, so a missing competing phase is likelier than usual.", "The gap in r²SCAN+rVV10 is typically 20 to 30% too narrow, by our tests."], "caution": "Some of these results are doubtful; see the notes after them.", "values": {"gap_slope_with_pressure_meV_per_GPa": null, "gap_slope_with_log_volume_eV": null, "least_direct_gap_slope_with_log_volume_eV": null, "hydrostatic_bulk_modulus_GPa": 23.4}, "structure": {"origin_choice": 2, "cell": {"a": 4.443, "c": 8.149}, "sites": [["Fr", "2c", 0.25, 0.25, 0.3374], ["Li", "2a", 0.75, 0.25, 0], ["S", "2c", 0.25, 0.25, 0.8484]], "relaxed_in": "r²SCAN+rVV10", "starting_structure": "a guess, made by putting other elements into another crystal's structure, with its cell estimated from like compounds, by learned potentials and a fit to DFT's volumes"}, "ground_state": {"method": "r²SCAN+rVV10", "program": "our DFT code", "energy_above_hull_meV_per_atom": 0, "band_gap_eV": 2.88, "band_gap_with_spin_orbit_eV": 2.81, "magnetic_order": "none"}, "repeats": [{"of": "a calculation under pressure", "report": ["Where the record gives no value, any figure that this repeat has for it isn't a value either.", "This is VASP's calculation of the response to pressure, in r²SCAN+rVV10, after the crystal was relaxed again.", "Under pressure: with 2% less and more volume (steps of 0.02 in ln V), and the shape and atoms relaxed, the pressure changes by +0.51 and −0.45 GPa, which is a bulk modulus of 24.0 GPa.", "The r²SCAN+rVV10 gap changes by +9 meV when squeezed and by −127 meV when stretched. Those make no single slope, as the bottom of the conduction bands moves to another k-point when squeezed. The squeezed side alone gives a dE/d ln V of −0.47 eV and the stretched side −6.35, and neither counts as a result.", "The least direct gap changes by −2 meV when squeezed and by −130 meV when stretched. Those make no single slope. The squeezed side alone gives a dE/d ln V of 0.12 eV and the stretched side −6.51, and neither counts as a result.", "In our tests in r²SCAN, its moduli then differed from our DFT code's by 3 to 7%.", "To allow for noise, this repeat takes a kink 1.5 times as large as a first run would. It may leave a strained cell's shape less fully relaxed, and doesn't refine its search for the band edges."], "run_times": {"this_calculation": ["The learned potential PET-OMat, finite-difference Hessian to precondition DFT's relaxation, 6 runs (6 atoms): 7 to 10 s each on 4 vCPUs (AMD EPYC), summing to 52 s."]}}], "notes_on_the_results": {"notes": ["With 2% less and more volume (steps of 0.02 in ln V), and the shape and atoms relaxed, the pressure changes by +0.50 and −0.43 GPa, which is a bulk modulus of 23.4 GPa. Each 1% of volume changes a by 0.18% and c by 0.64%.", "The r²SCAN+rVV10 gap changes by +4 meV when squeezed and by −128 meV when stretched. Those make no single slope. The squeezed side alone gives a dE/d ln V of −0.20 eV and the stretched side −6.42, and neither counts as a result.", "The least direct gap changes by −8 meV when squeezed and by −132 meV when stretched. Those make no single slope. The squeezed side alone gives a dE/d ln V of 0.38 eV and the stretched side −6.59, and neither counts as a result."]}, "run_times": {"this_property": ["Our DFT code, r²SCAN+rVV10 relaxation in a fixed cell, 7 runs (6 atoms, 216 k-points): from 12 s (2 steps) to 25 s (4 steps) on 4 vCPUs (AMD EPYC), summing to 2.3 min.", "Our DFT code, r²SCAN+rVV10 single point with band energies, 3 runs (6 atoms, 75 k-points, bands at 25 k-points): 4 to 5 s each on 4 vCPUs (AMD EPYC), summing to 14 s.", "Together these used 10 vCPU-minutes."]}}